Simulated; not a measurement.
{"molecule": "Al(tBu)2", "what": "The cross section and rate for the ionisation of bis(tert-butyl)aluminium by electrons, with its polarisability, in the gas", "formula": "C8H18Al", "ligands": {"tBu": "tert-butyl"}, "about": "Each species is calculated as one molecule in vacuum, in its lowest form found. Molecules are chosen to fill series, and some have never been made.", "series": ["The ions of M(tBu)2, in the gas", "The ions of Al(tBu)X, in the gas", "The ions of AlX2, in the gas", "The ions of AlH₂₋ₙ(tBu)ₙ, in the gas", "The ions of AlMe₂₋ₙ(tBu)ₙ, in the gas", "The ions of Al(tBu)ₙ, in the gas", "The ions of Al(tBu)₂₋ₙClₙ, in the gas"], "method": {"structure": "The lowest form found of the neutral, a doublet, from starts that the learned potential OrbMol-v2 proposed. It was relaxed in ωB97X-D3(BJ), in PySCF.", "cross_section": "The binary-encounter-Bethe (BEB) model of Kim and Rudd (Phys. Rev. A 50, 3954), a formula with no fitted constant, on the binding and kinetic energies of Hartree–Fock orbitals from PySCF 2.15.1. Those are in def2-TZVP. The level with the largest share (97%) of the orbital that ωB97X-D3(BJ)'s ion lacks is moved to ωB97M-V's vertical ionisation energy, as is any that lies above that, and the others keep Hartree–Fock's energies, which are often too deep. The rates depend strongly on those levels, so they're rougher than the peak. It's the total over all the ions that a collision gives, but leaves out excitation followed by autoionisation. Orbitals of like energies are listed together. Atoms beyond Ne have that basis uncontracted, and SBKJC core potentials, after Huo and Kim (Chem. Phys. Lett. 319, 576). Ionisation from those cores is left out.", "on_G₀W₀'s_levels": "The same sum, on ωB97X-D3(BJ)'s orbitals in that basis, with their binding energies from PySCF's G₀W₀ (density-fitted, by analytic continuation), and with no level moved. Each estimates a band of the photoelectron spectrum, without spin–orbit coupling, though beyond about 20 eV a real band often breaks up into satellites. Levels that DFT puts deeper than 40 eV only keep DFT's energies, and are marked so. A level's make-up is Löwdin's, in the free atoms' orbitals. Each spin has levels of its own, which only roughly stand for the ion's multiplets.", "dipole_and_polarisability": "ωB97M-V without its VV10 term, in PySCF, with all electrons in x2c-TZVPPall and diffuse functions. The polarisability is the electronic part alone, from the dipole in small static fields."}, "checks_against_measurements": ["On 13 measured peak cross sections of main-group molecules (etchants, CO2 and halides of Si, Ga, Ge and Sn), BEB on Hartree–Fock's levels is off by a mean of 1.54 Å² (20.6%), and it misses the limits that were set beforehand (20% in values, 50% in their differences, and 85% of those with the right sign). Its mean signed error is -9.8%, and its largest is 3.71 Å². Its differences between related molecules are 38% off, and 10 of the 11 that are clearly not zero have the right sign. On those 13, BEB on G₀W₀'s levels is off by 22.7%, and misses the limits too. On 7 more (alcohols, oxides of nitrogen and C2H2), which are too few to judge, the two are off by 12.5% and 20.6%, or 16.1% and 19.5% with a rough value for SiMe4.", "The rates, and the cross sections away from the peak, aren't checked.", "On 240 measured photoelectron bands up to 20 eV, of 50 small closed-shell molecules with no metal (matched in order), G₀W₀ is off by a mean of 0.24 eV (1.6%) and at most 1.0 eV, which passes the limit of 3% that was set beforehand. On 58 measured first bands of closed shells, many with heavy atoms, G₀W₀ is off by a mean of 0.15 eV (1.3%) and at most 0.5 eV, which passes the limit of 3% that was set beforehand. Radicals' aren't checked.", "On 16 measured polarisabilities (of hydrides, halides, three metallocenes and OsO4), ωB97M-V is off by a mean of 0.31 Å³ (3.6%), which passes the limit of 6% that was set beforehand, as do its trends. It had no case like this one, so this counts as unchecked."], "vertical_ionisation_energy_eV": {"ωB97M-V": 6.4, "PBE0-D3(BJ)": 6.51, "r²SCAN-D4": 6.53, "B2GP-PLYP-D3(BJ)": 6.45, "CCSD(T)": 6.51}, "Hartree–Fock_orbitals_[binding_eV,kinetic_eV,electrons]": [[7.4, 16.5, 1, "moved to the ionisation energy"], [8.9, 30.2, 1], [9.5, 31.4, 1], [11.1, 24.1, 1], [12.0, 21.8, 1], [12.4, 34.3, 5], [12.6, 33.7, 3], [13.9, 28.2, 4], [14.4, 26.8, 7], [14.6, 26.2, 1], [15.9, 25.7, 6], [16.3, 24.2, 3], [16.6, 23.3, 1], [17.2, 21.2, 2], [19.9, 34.1, 3], [20.3, 32.7, 1], [25.1, 34.5, 8], [29.0, 33.9, 4], [305.1, 435.9, 16]], "BEB_cross_section_Å²": {"8 eV": 0.466, "10 eV": 1.13, "12 eV": 1.92, "15 eV": 4.15, "20 eV": 9.67, "30 eV": 17.7, "50 eV": 24.0, "70 eV": 25.1, "100 eV": 24.1, "200 eV": 18.7, "500 eV": 10.8, "1000 eV": 6.5}, "its_peak": {"eV": 70, "Å²": 25.1}, "BEB_rate_coefficient_for_Maxwellian_electrons_m³_per_s": {"kT = 2 eV": {"value": 1.4e-15, "with_the_methods'_highest_and_lowest_ionisation_energies": [1.3e-15, 1.4e-15]}, "kT = 3 eV": {"value": 7.5e-15, "with_the_methods'_highest_and_lowest_ionisation_energies": [7.3e-15, 7.5e-15]}, "kT = 5 eV": {"value": 3.9e-14, "with_the_methods'_highest_and_lowest_ionisation_energies": [3.8e-14, 3.9e-14]}, "kT = 10 eV": {"value": 1.8e-13, "with_the_methods'_highest_and_lowest_ionisation_energies": [1.8e-13, 1.8e-13]}}, "on_G₀W₀'s_levels": {"G₀W₀_levels_[binding_eV,kinetic_eV,electrons,make-up]": [[6.9, 17.5, 1, "50% Al 3p, 20% Al 3s"], [8.4, 31.3, 1, "63% C 2p"], [8.8, 32.1, 1, "64% C 2p, 20% H 1s"], [10.5, 23.9, 1, "48% C 2p, 29% Al 3s"], [11.2, 22.3, 1, "42% C 2p, 35% Al 3s"], [11.6, 34.9, 5, "75% C 2p, 23% H 1s"], [11.8, 34.2, 3, "75% C 2p, 22% H 1s"], [13.1, 28.9, 4, "56% C 2p, 42% H 1s"], [13.5, 27.5, 6, "61% C 2p, 36% H 1s"], [13.7, 26.7, 2, "61% C 2p, 36% H 1s"], [14.8, 26.3, 6, "68% C 2p, 28% H 1s"], [15.2, 24.4, 4, "67% C 2p, 28% H 1s"], [15.8, 21.5, 2, "69% C 2p, 22% H 1s"], [17.9, 34.5, 4, "40% C 2p, 30% C 2s"], [22.1, 35.3, 8, "47% C 2s, 34% H 1s"], [24.9, 34.6, 4, "64% C 2s"], [279.2, 435.5, 16, "99% C 1s", "DFT's"]], "BEB_cross_section_Å²": {"8 eV": 0.252, "10 eV": 0.98, "12 eV": 2.0, "15 eV": 5.02, "20 eV": 11.6, "30 eV": 20.5, "50 eV": 27.1, "70 eV": 28.1, "100 eV": 26.8, "200 eV": 20.6, "500 eV": 11.8, "1000 eV": 7.08}, "its_peak": {"eV": 68, "Å²": 28.1}, "BEB_rate_coefficient_for_Maxwellian_electrons_m³_per_s": {"kT = 2 eV": 1.3e-15, "kT = 3 eV": 8.1e-15, "kT = 5 eV": 4.4e-14, "kT = 10 eV": 2.1e-13}, "agreement": "Its first level, at 6.91 eV, is 8% above ωB97M-V's vertical ionisation energy. Its peak is 12% above that on Hartree–Fock's levels, and its rate at kT = 3 eV is 7% above theirs."}, "in_ωB97M-V": {"dipole_moment_D": 0.3, "mean_polarisability_Å³": 21.6}, "atoms_in_ωB97X-D3(BJ)_Å": "Al 0.000 0.000 0.000; C 1.955 -1.137 -1.874; C 1.699 0.148 -1.072; C 2.899 0.421 -0.150; C 1.523 1.326 -2.050; H 2.869 -1.038 -2.491; H 2.096 -2.012 -1.216; H 1.120 -1.371 -2.555; H 2.785 1.359 0.417; H 3.056 -0.393 0.579; H 3.830 0.510 -0.743; H 1.362 2.284 -1.528; H 2.426 1.445 -2.679; H 0.672 1.170 -2.737; C 0.473 0.820 2.717; C -0.378 1.272 1.515; C -1.863 1.234 1.907; C 0.008 2.709 1.125; H 1.554 0.854 2.502; H 0.226 -0.208 3.036; H 0.293 1.479 3.589; H -2.059 1.906 2.764; H -2.516 1.558 1.078; H -2.185 0.220 2.200; H 1.078 2.801 0.876; H -0.193 3.405 1.962; H -0.568 3.073 0.257", "run_times": ["ωB97X-D3(BJ) relaxations of a neutral species, with its vibrations, and its single points in four functionals and with spin–orbit coupling, and its ions at that structure, its Hartree–Fock orbitals and its dipole in small fields, in PySCF (27 atoms): 1,766 s on 8 vCPUs (AMD EPYC).", "ωB97X-D3(BJ) single points of a neutral and its cation, with the neutral's Hartree–Fock orbitals and G0W0 levels, in PySCF (27 atoms): 341 s on 8 vCPUs (Intel Xeon)."]}